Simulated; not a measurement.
{"formula": "Eu5Mn2O12", "space_group": "C2/m", "property": "relaxed structure and formation energy", "method": {"name": "r²SCAN", "program": "dft", "known_error": "On oxides and halides in our tests, it missed measured formation enthalpies by 0.07 eV per atom and volumes by 1% on average. Its competing phases and elements may have used any of our builds. Put on one zero, their energies agreed within 0.13 meV per atom in nine of ten, but about one magnetic run in fifty ended in another state."}, "notes": ["A learned potential took the relaxation's first steps, and DFT finished it. No distortion of lower symmetry was looked for, except any that an order of spins or orbitals brings, so the crystal may be unstable against one.", "The hull is built from a list of measured and predicted phases of these elements, in the same method. Most of those were relaxed by a learned potential and then loosely by DFT, which in a few left the potential's cell as it was.", "In our tests the cohesive energies of 22 transition metals missed by 0.4 eV per atom on average, and a compound carries its elements' errors in proportion.", "The states at the Fermi level are averaged over about 0.1 eV.", "A label such as Eu1 counts that element's sites, in the structure's order.", "Our list of phases has no other structure of this formula, so none was compared.", "r²SCAN can make the volume of a compound of divalent Eu 5% too small. It also binds trivalent Eu too weakly, by about 0.6 eV for each Eu atom beyond its usual error, in our test against measurement.", "r²SCAN can give a metal moments that are too large, or that the real one lacks, and can choose the wrong order."], "caution": "Some of these results are doubtful; see the notes after them.", "values": {"formation_energy_eV_per_atom": -2.773, "energy_above_hull_meV_per_atom": 0, "cohesive_energy_eV_per_atom": 5.48, "band_gap_eV": 0.0, "states_at_fermi_level_per_eV_per_atom": 0.45, "unenhanced_sommerfeld_coefficient_mJ_per_K2_per_mol_of_atoms": 1.05, "density_g_per_cm3": 7.05, "volume_Å3_per_atom": 13.16, "magnetic_order": "ferromagnetic", "kind_of_order_is_decided_in_this_method": true, "net_moment_μB_per_formula_unit": 35.0, "dimensions_of_bonding": 3, "is_polar": false, "nearest_neighbours_Å": {"Mn–O": 1.88, "Eu–O": 2.31}, "neighbours": {"Eu1": "6 O (4 at 2.31 and 2 at 2.41 Å) [EuO₆ octahedron, angles 76 to 104°]", "Eu2 and Eu3": "7 O at 2.33 to 2.37 Å", "Mn": "6 O (4 at 1.88 and 2 at 1.96 Å) [MnO₆ octahedron, angles 82 to 97°]", "O1": "2 Mn at 1.88 Å (96° apart) and 1 Eu at 2.41 Å", "O2": "2 Mn at 1.96 Å (98° apart) and 2 Eu at 2.34 Å", "O3": "4 Eu at 2.31 to 2.35 Å", "O4": "1 Mn at 1.88 Å and 3 Eu (1 at 2.33 and 2 at 2.37 Å)"}, "shortest_distances_of_other_pairs_Å": {"Mn–Mn": 2.78, "Eu–Mn": 3.29, "Eu–Eu": 3.57}, "lowest_mixture_of_other_formulas": [{"formula": "Eu2Mn2O7", "space_group": "Fd-3m", "share_of_atoms": 0.579, "formation_energy_eV_per_atom": -2.61, "structure_is_from": "the Materials Project"}, {"formula": "Eu2O3", "space_group": "Ia-3", "share_of_atoms": 0.263, "formation_energy_eV_per_atom": -3.137}, {"formula": "EuO2", "space_group": "C2/m", "share_of_atoms": 0.158, "formation_energy_eV_per_atom": -2.653, "structure_is_by_analogy": true}], "energy_above_that_mixture_meV_per_atom": -18}, "structure": {"cell": {"a": 12.42, "b": 5.74, "c": 7.342, "beta": 107.14}, "sites": [["Eu", "2a", 0, 0, 0], ["Eu", "4i", 0.3093, 0, 0.6618], ["Eu", "4i", 0.31, 0, 0.1479], ["Mn", "4h", 0, 0.2422, 0.5], ["O", "4i", 0.0001, 0, 0.6718], ["O", "4i", 0.4996, 0, 0.6738], ["O", "8j", 0.1533, 0.2487, 0.0762], ["O", "8j", 0.1584, 0.2598, 0.5794]], "relaxed_in": "r²SCAN", "before_relaxation": {"source": "a guess, made by putting other elements into another crystal's structure, and relaxing or resizing it with learned potentials", "space_group": "C2/m", "cell": {"a": 12.422, "b": 5.741, "c": 7.342, "beta": 107.11}, "sites": [["Eu", "2a", 0, 0, 0], ["Eu", "4i", 0.3095, 0, 0.6625], ["Eu", "4i", 0.3108, 0, 0.1477], ["Mn", "4h", 0, 0.2421, 0.5], ["O", "4i", 0.0003, 0, 0.6717], ["O", "4i", 0.4995, 0, 0.6726], ["O", "8j", 0.1536, 0.2497, 0.0762], ["O", "8j", 0.1583, 0.2596, 0.5797]]}}, "notes_on_the_results": {"notes": ["Through its 6 O, Eu1 shares edges with 2 Eu, and corners with 8 Eu (Eu–O–Eu 122°) and 4 Mn. Through its 7 O, Eu2 shares edges with 6 Eu and 2 Mn, and corners with 3 Eu and 2 Mn. Through its 7 O, Eu3 shares edges with 7 Eu and 2 Mn, and corners with 3 Eu. Through its 6 O, Mn shares edges with 4 Eu and 2 Mn, and corners with 4 Eu.", "The formation energy is relative to distorted bcc Eu (antiferromagnetic in r²SCAN), antiferromagnetic δ-Mn (lower in r²SCAN than its usual form) and O₂ molecules.", "The relaxed crystal is itself among the listed phases, one built by analogy with a form of Pr₅Ru₂O₁₂.", "Its Eu has a moment of about 6 μB, which marks it as trivalent, or nearly so. The real trivalent ion has no moment in its ground state, since its orbital moment, which is left out here, cancels its spin. r²SCAN also puts its one empty majority-spin 4f level at or just above the Fermi level, which closes any real gap or makes it far too narrow.", "It has no gap, as the valence and conduction bands overlap, by at least 0.30 eV. r²SCAN puts europium's filled 4f states too high, which often closes a gap, and then makes its magnetic order unreliable. In that functional the crystal's electrons nearly fill whole bands, so the real one may well be a semiconductor."]}, "run_times": {"relaxation_and_ground_state": ["The learned potential PET-OMat, first guess at the structure, which DFT may not use (19 atoms): 8 s on 4 vCPUs (Intel Xeon).", "r²SCAN single point (19 atoms, 36 k-points, spin-polarised): 27 s on 4 vCPUs (Intel Xeon).", "r²SCAN single point, 51 runs (spin-polarised): from 7 s (19 atoms, 120 k-points, light settings) to 73 s (19 atoms, 405 k-points) on 16 vCPUs, summing to 17 min.", "r²SCAN relaxation, 2 runs (19 atoms, 180 k-points, spin-polarised): 47 s (5 steps) and 54 s (6 steps) on 16 vCPUs (Intel Xeon).", "r²SCAN single point with band energies, 2 runs (19 atoms, 405 k-points, spin-polarised): 25 s (bands at 65 k-points) and 37 s (bands at 282 k-points) on 16 vCPUs (AMD EPYC).", "Together these used 5.3 vCPU-hours."]}}